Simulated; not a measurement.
{"formula": "SnGeTe2", "space_group": "Pm", "property": "core-level shift in X-ray photoemission", "of": {"line": "Te 3d", "reference": "NiTe₂, in space group 164"}, "method": {"name": "r²SCAN without spin–orbit coupling, with a core electron taken out of one atom in a supercell of 32 atoms, and the valence electrons relaxed (ΔSCF). Our own script subtracts the reference crystal's result", "program": "VASP 6.6.1, with our DFT code and pydefect 0.10.1 for a charged supercell's images", "known_error": "In our tests on 31 lines of mostly covalent crystals with a gap and no oxygen or halogen, it missed the measured shifts by 0.3 eV on average, usually too high, and by about 0.9 in diamond, AlN and ZnS, while in ionic oxides most shifts were about 1 eV too high."}, "notes": ["The hole leaves the supercell charged. The screening part includes a correction of +0.06 eV for its periodic images, with the electrons' permittivity of 32.7 to 38.9 that our DFT code gives in r²SCAN.", "Counted from the valence band's top, as the known error's measurements of such crystals are too, a shift tells as much of that top as of the atom's charge. Counted from the Fermi level, as most spectra are, the line would lie higher by up to that top's real distance from the conduction band. The top is r²SCAN's, whose error differs between kinds of state, so a small shift between two crystals with unlike tops may be the functional's.", "If the valence band's top is mainly of the p states of Te, spin–orbit coupling would raise it, and the shift with it, by tenths of an eV.", "The sites of Te are numbered as the structure lists them, and a value without a site is the mean over its atoms.", "A positive shift is a higher binding energy than the reference's. The initial-state part is from the level's depth in the ground state, and the screening part is positive where the hole is screened less well than in the reference. Satellites, vibrations and surfaces are left out.", "The level's depth is from the crystal's own cell, and the screening part from two runs of the supercell with the same settings, with the hole and without. There the hole's atom is a species of its own, and the others may have softer PAW files.", "The reference was calculated at its measured structure.", "The remaining notes are on the crystal's structure and ground state.", "With spin–orbit coupling a gap in r²SCAN+rVV10 is usually too narrow, so it needn't be nearer the real one than the gap without."], "caution": "The crystal's structure or ground state is in some doubt; see the notes after the results.", "values": {"binding_energy_from_the_valence_band_top_eV": 572.93, "binding_energy_shift_eV": 0.31, "initial_state_part_eV": -0.1, "screening_part_eV": 0.41, "binding_energy_from_the_valence_band_top_by_site_eV": {"Te1": 572.93, "Te2": 572.93}, "binding_energy_shift_by_site_eV": {"Te1": 0.31, "Te2": 0.31}, "initial_state_part_by_site_eV": {"Te1": -0.09, "Te2": -0.12}, "screening_part_by_site_eV": {"Te1": 0.4, "Te2": 0.42}, "counted_from": "the valence band's top", "reference_counted_from": "the Fermi level"}, "structure": {"cell": {"a": 4.478, "b": 4.32, "c": 6.234, "beta": 92.43}, "sites": [["Sn", "1a", 0, 0, 0], ["Ge", "1b", 0.4589, 0.5, 0.5198], ["Te", "1a", 0.0429, 0, 0.4858], ["Te", "1b", 0.5253, 0.5, 0.9706]], "relaxed_in": "r²SCAN+rVV10", "starting_structure": "an ordered model of a disordered alloy, made by putting other elements into a structure from the Materials Project or the Crystallography Open Database and relaxing it with the learned potential PET-OMat"}, "ground_state": {"method": "r²SCAN+rVV10", "program": "our DFT code", "energy_above_hull_meV_per_atom": 34, "magnetic_order": "none"}, "notes_on_the_results": {"notes": ["The remaining notes are on the crystal's structure and ground state.", "In r²SCAN+rVV10, a gap as narrow as this crystal's is often half the real one, or less."]}, "run_times": {"this_property": ["Our DFT code, r²SCAN DFPT permittivity and Born charges with their ground state (4 atoms, 280 k-points, 1,404-point k-mesh for the density and further k-points of its own for the field's response): 3.2 min on 16 vCPUs (AMD EPYC).", "pydefect, image-charge correction: 2 s on 4 vCPUs (Intel Xeon).", "Its runs, timed or not, include those on its reference."]}}